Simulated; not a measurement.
{"formula": "Ba4As2Se", "space_group": "Fd-3m", "property": "spin–orbit splittings at the band edges", "method": {"name": "r²SCAN with spin–orbit coupling", "program": "dft", "known_error": "In our tests on 11 semiconductors with no atom heavier than tellurium, r²SCAN's split-off energies were typically 5% under the measured ones (in Carrier and Wei, arXiv:cond-mat/0403409), while its gaps are usually too narrow, and its spin splittings have had only one test against measurement (Sakano et al., arXiv:1205.3005)."}, "notes": ["The bands, and so the gap, were made self-consistent with spin–orbit coupling, with no atom moved.", "The crystal has an inversion, which with time reversal keeps every level twofold, so no band's spins are split.", "The remaining notes are on the crystal's structure and ground state.", "The gap in r²SCAN+rVV10 is typically 20 to 30% too narrow, by our tests."], "structure": {"origin_choice": 2, "cell": {"a": 13.628}, "sites": [["Ba", "32e", 0.2384, 0.2384, 0.2384], ["As", "16c", 0, 0, 0], ["Se", "8b", 0.375, 0.375, 0.375]], "relaxed_in": "r²SCAN+rVV10", "starting_structure": "a calculated one from the Alexandria database"}, "values": {"r²SCAN_gap_without_the_coupling_eV": 1.3, "r²SCAN_gap_with_the_coupling_eV": 1.25, "valence_top_at": "Γ", "conduction_bottom_at": "Γ", "valence_spin_splitting_meV": 0, "valence_spin_splitting_coefficient_α_eV_Å": 0, "conduction_spin_splitting_meV": 0, "conduction_spin_splitting_coefficient_α_eV_Å": 0}, "ground_state": {"method": "r²SCAN+rVV10", "program": "dft", "energy_above_hull_meV_per_atom": 126, "magnetic_order": "none"}, "notes_on_the_results": {"notes": ["Without the coupling, the valence edge at Γ is a threefold level. With it, the second pair of levels there lies under 1 meV lower than the first, and the third 65 meV lower. The closest fit to one threefold level has a split-off energy of 65 meV. That doesn't count as a value, since without the coupling another level lies only 70 meV beyond it, and may be among those pairs.", "Without the coupling, the conduction edge isn't a threefold level that lies clear of the other bands, so it gets no split-off energy."]}, "run_times": {"this_property": ["r²SCAN single point, 2 runs (14 atoms): 10 s (16 k-points) and 16 s (4×4×4 k-mesh) on 4 vCPUs (AMD EPYC).", "r²SCAN single point with band energies, 2 runs (14 atoms, 16 k-points): 16 s (bands at 9 k-points) and 27 s (bands at 22 k-points) on 4 vCPUs (AMD EPYC).", "r²SCAN+SOC single point with band energies (14 atoms, 16 k-points, with a search for the band edges over many further k-points): 17 s on 16 vCPUs (AMD EPYC).", "Together these used 9.1 vCPU-minutes."]}}